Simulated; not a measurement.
{"formula": "Cu3TiO4", "space_group": "P2_1/c", "property": "band gap", "method": {"name": "HSE06, without phonons or spin–orbit coupling", "program": "dft", "known_error": "In our tests on nine magnetic oxides of copper, HSE06's gap was always wider than the measured one, by 1.4 eV on average."}, "notes": ["Whether the gap is direct is judged in the zone of the magnetic cell, which is twice as large as the crystal's primitive cell and folds its bands.", "The remaining notes are on the crystal's structure and ground state.", "r²SCAN binds monovalent Cu in oxides too weakly against divalent Cu and the metal, by about 0.1 eV for each Cu atom in our test against measurement. So it makes Cu₂O unstable against CuO and Cu, though the real one is stable.", "r²SCAN+U can choose the wrong magnetic order, or give one to a crystal that really has none."], "caution": "The crystal's structure or ground state is in some doubt; see the notes after the results.", "values": {"band_gap_eV": 2.21, "gap_type": "indirect", "least_direct_gap_eV": 2.27, "sizes_of_the_largest_moments_within_atomic_spheres_μB": {"Cu": 0.74}}, "measured": ["Measured on Cu3TiO4 (phase not stated): optical gap 2.15 eV ((Ahν)^1/2 plot, UV-Vis DRS Tauc plot)."], "structure": {"cell": {"a": 3.06, "b": 11.43, "c": 5.845, "beta": 116.87}, "sites": [["Cu", "2a", 0, 0, 0], ["Cu", "4e", 0.3042, 0.2493, 0.329], ["Ti", "2c", 0, 0, 0.5], ["O", "4e", 0.2447, 0.0931, 0.8057], ["O", "4e", 0.3552, 0.0891, 0.3425]], "relaxed_in": "r²SCAN+U (U = 1.4 eV on Ti)", "starting_structure": "a calculated one from the Materials Project"}, "ground_state": {"method": "r²SCAN+U", "program": "dft", "energy_above_hull_meV_per_atom": 65, "band_gap_eV": 0.77, "magnetic_order": "antiferromagnetic"}, "notes_on_the_results": {"notes": ["The remaining notes are on the crystal's structure and ground state.", "Started from a learned potential's guess instead, DFT relaxes the crystal into another form, with space group Pnnm and 11.72 Å³ per atom, which is 29 meV per atom lower.", "Another structure of this formula, one from the Materials Project in space group Pnnm, lies 29 meV per atom below the crystal."]}, "run_times": {"this_property": ["HSE06 single point with band energies (32 atoms, 20 k-points, bands at 10 k-points, spin-polarised): 5.0 min on 16 vCPUs (AMD EPYC)."]}}